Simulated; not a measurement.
{"formula": "Sc2PdPt", "space_group": "Fm-3m", "property": "plasma frequency and Fermi velocity", "method": {"name": "r²SCAN", "program": "The DFT code and BoltzTraP2 26.3.1", "known_error": "In our tests on 28 metals, its plasma frequencies missed the measured ones by 13% in the median and were mostly too high, most of all in the magnets Fe and FeSn, at 1.7 and 2.6 times the measured."}, "notes": ["BoltzTraP2 interpolated the bands from 256 irreducible k-points. The sums over the Fermi surface are at 300 K, without spin–orbit coupling. The plasma frequency is Drude's, unscreened. All electrons are taken to have one mean free path λ, which isn't calculated. Correlations that make electrons heavier are left out."], "values": {"plasma_frequency_eV": 6.11, "rms_fermi_velocity_1e5_m_per_s": 6.66, "resistivity_times_mean_free_path_1e-16_ohm_m2": 9.01}, "structure": {"cell": {"a": 6.572}, "sites": [["Sc", "8c", 0.25, 0.25, 0.25], ["Pd", "4a", 0, 0, 0], ["Pt", "4b", 0.5, 0.5, 0.5]], "relaxed_in": "r²SCAN", "starting_structure": "a calculated one from the Open Quantum Materials Database"}, "ground_state": {"method": "r²SCAN", "program": "dft", "energy_above_hull_meV_per_atom": 0, "magnetic_order": "none"}, "notes_on_the_results": {"notes": ["On their own k-mesh, these sums have 0.57 states per eV and atom at the Fermi level."]}, "run_times": {"this_property": ["r²SCAN single point with band energies, 5 runs (4 atoms, 9×9×9 k-mesh): from 6 s (bands at 45 k-points) to 12 s (bands at 320 k-points) on 4 vCPUs (AMD EPYC), summing to 48 s.", "BoltzTraP2, band interpolation and Boltzmann transport, 3 runs (4 atoms, 4 bands): from 11 s (45 irreducible k-points) to 16 s (104 irreducible k-points) on 4 vCPUs (Intel Xeon), summing to 40 s.", "Together these used 5.9 vCPU-minutes."]}}